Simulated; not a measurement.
{"formula": "MgCo6AsP3", "space_group": "P-6m2", "property": "magnetic ground state among collinear orders", "method": {"name": "r²SCAN", "program": "dft", "known_error": "On metals of V to Ni other than oxides and halides in our tests, it told rightly whether a magnet has a net moment or is an antiferromagnet in 82 of 96, made strong magnets' net moments 14% too large on average, and gave moments to 13 of 22 that have no magnetic order. Its competing phases and elements may have used any of our builds. Put on one zero, their energies agreed within 0.13 meV per atom in nine of ten, but about one magnetic run in fifty ended in another state."}, "notes": ["The moments are spins alone, and a site's is that within a sphere whose radius is about 0.4 of its atom's shortest bond.", "A label such as Co1 counts that element's sites, in the structure's order.", "r²SCAN puts the magnetic metals Cr, Fe and Co too low in energy beside many of their compounds, so one that has been made can seem unstable, most of all where that element is among its competing phases.", "Plain r²SCAN's moments in the antiferromagnetic metals that we tested were about right where the measured ones are large, but 1 to 2 μB too high where those are about 2 μB or less. Plain r²SCAN also gives moments, small or large, to many metals that have no magnetic order."], "caution": "Some of these results are doubtful; see the notes after them.", "values": {"magnetic_order": "antiferromagnetic", "kind_of_order_is_decided_in_this_method": true, "net_moment_μB_per_formula_unit": 0.0, "site_moments_μB": {"Co1": [0.77, -0.77, 0.6, -0.6]}, "list_of_orders": [{"order": "the ground state's order (spins opposed in all of the Co1–Co1 pairs at 3.38 Å and 2/3 at 4.08 Å)", "energy_meV_per_magnetic_atom": -3.2}, {"order": "parallel spins", "energy_meV_per_magnetic_atom": 0}, {"order": "spins opposed in none of the Co1–Co2 pairs at 2.68 Å, none of the Co1–Co1 pairs at 3.38 Å and 2/3 at 4.08 Å", "energy_meV_per_magnetic_atom": 7.3}]}, "structure": {"cell": {"a": 6.605, "c": 3.38}, "sites": [["Mg", "1a", 0, 0, 0], ["Co", "3j", 0.5395, 0.4605, 0], ["Co", "3k", 0.1937, 0.8063, 0.5], ["As", "1c", "1/3", "2/3", 0], ["P", "3k", 0.815, 0.185, 0.5]], "relaxed_in": "r²SCAN", "starting_structure": "a calculated one from the Open Quantum Materials Database"}, "ground_state": {"method": "r²SCAN", "program": "dft", "energy_above_hull_meV_per_atom": 90}, "notes_on_the_results": {"notes": ["By their coarse meshes of k-points, the list's energies can be several meV off.", "Spins are parallel out to 2.52 Å, and opposed in all of the Co1–Co1 pairs at 3.38 Å and in 2/3 at 4.09 Å. The spins form (101) layers 1.1 to 1.8 Å apart, two up and two down.", "This is the lowest state found from 15 collinear starts. The list's distances and energies, per magnetic atom, are from rougher runs with fewer k-points, on the structure relaxed from parallel spins. With the two compared states relaxed and with the full k-points, this state lies 4.1 meV per magnetic atom below parallel spins. The list leaves out further states, from +8.5 up. The atoms that count as magnetic here are half of the Co.", "By our own fit to the orders' energies, the couplings compete. So a non-collinear order, which this search leaves out, is likely to be lower."]}}